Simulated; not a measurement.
{"formula": "MgAuGa5", "space_group": "P4/mmm", "property": "electric field gradients and quadrupole couplings", "method": {"name": "r²SCAN", "program": "dft", "known_error": "These runs use's own PAW data, which differ from the ground state's."}, "notes": ["The gradients are for atoms at rest. Vzz is the tensor's principal value of largest size. A coupling is the size of eQVzz/h, for the isotope's tabulated quadrupole moment Q (Stone, IAEA, INDC(NDS)-0833, 2021). A site's number counts its element's sites in the structure's order.", "Spin–orbit coupling is left out, which can move the gradients at and beside Au. In our tests it moved some heavy elements' by next to nothing, and Bi's in Bi₂Se₃ by over half."], "caution": "Some of these results are doubtful; see the notes after them.", "structure": {"cell": {"a": 4.379, "c": 6.782}, "sites": [["Mg", "1a", 0, 0, 0], ["Au", "1b", 0, 0, 0.5], ["Ga", "1c", 0.5, 0.5, 0], ["Ga", "4i", 0, 0.5, 0.2754]], "relaxed_in": "r²SCAN", "starting_structure": "a calculated one from the Alexandria database"}, "values": {"sites": {"Mg": {"Vzz_1e21_V_per_m2": 0.51, "asymmetry": 0.0, "isotope": "25Mg", "quadrupole_coupling_size_MHz": 2.45, "highest_NQR_line_MHz": 0.734}, "Au": {"Vzz_1e21_V_per_m2": 6.52, "asymmetry": 0.0, "Vzz_axis": "along c", "isotope": "197Au", "quadrupole_coupling_size_MHz": 86.3, "highest_NQR_line_MHz": 43.2}, "Ga1": {"Vzz_1e21_V_per_m2": -0.58, "asymmetry": 0.0, "isotope": "69Ga", "quadrupole_coupling_size_MHz": 2.41, "highest_NQR_line_MHz": 1.21}, "Ga2": {"Vzz_1e21_V_per_m2": 6.29, "asymmetry": 0.43, "isotope": "69Ga", "quadrupole_coupling_size_MHz": 26.0, "highest_NQR_line_MHz": 13.4}}}, "ground_state": {"method": "r²SCAN", "program": "dft", "energy_above_hull_meV_per_atom": 148, "magnetic_order": "none"}, "notes_on_the_results": {"notes": ["At Au, a coarser mesh of k-points changes the gradient by 17%.", "By Löwdin's projections in the DFT code, Au's d orbitals hold 9.51 electrons, and dxy + dx²−y² − (dxz + dyz)/2 − dz² is −0.02, with z along the axis of Vzz. These counts move charge from anions to cations, so they compare only between sites with like neighbours, and to about 0.03 electron. A positive imbalance makes Vzz more positive, but uneven p orbitals, which aren't counted, often outweigh it.", "The gradient at Au is less sure than the known error says. Those of linear gold(I) were 11 to 38% too small, and those of square-planar gold(III) up to 1.9 mm/s off, most of all where the measured one is near zero.", "At Mg, Ga1 and Ga2, a coarser mesh of k-points may change the gradient by up to a quarter, or by 0.04 × 10²¹ V/m² where it is small."]}, "run_times": {"this_property": ["r²SCAN single point with electric field gradients (7 atoms, 3,042 k-points): 56 s on 4 vCPUs (Intel Xeon).", "r²SCAN single point with electric field gradients on a coarser k-mesh as a check (7 atoms, 1,440 k-points): 31 s on 4 vCPUs (Intel Xeon).", "r²SCAN single point (7 atoms, 640 k-points): 14 s on 4 vCPUs (AMD EPYC).", "Together these used 6.7 vCPU-minutes."]}}